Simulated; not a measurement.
{"formula": "Ca3Ga2N4", "space_group": "C2/c", "property": "point defect", "of": {"defect": "Li on Ca's site", "site": ["Ca", "4e", 0, 0.1016, 0.25]}, "method": {"name": "r²SCAN supercell at one k-point, searched from several starting structures in PBEsol, corrected for its size, and set against HSE06's band edges", "program": "VASP 6.6.1, with our DFT code for the band edges and the permittivity, and pydefect 0.10.1 for the correction", "known_error": "Twenty-four acceptors' levels were 0.26 eV from measured ones on average, and mostly too deep; formation energies were 0.5 eV off for Schottky and Frenkel pairs, nearly all in halides, and a like calculation of neutral oxygen vacancies was 0.8 eV off."}, "notes": ["Charges from +1 to −1 were calculated, in a supercell of 72 atoms whose images lie 10.0 Å apart. There, at one mean-value k-point, away from Γ, VASP relaxed nine defect structures with PBEsol, and then, with r²SCAN, the best at each charge that the defect held. A relaxation stops, often at its first step in the second functional, once it is predicted to gain under 4 meV more in the first or 8 meV in the second, and that gain is counted. One that runs out of steps may have up to 50 meV left. The size correction (after Kumagai and Oba) uses a static permittivity of 16 to 23 by axis. Of two sites it is on the one that is lowest at a charge of −1, by 0.46 eV in PBEsol. Its other charges were started only there, and on another site its levels may differ.", "The remaining notes are on the crystal's structure and ground state.", "The gap in r²SCAN is typically 20 to 30% too narrow, by our tests."], "caution": "Some of these results are doubtful; see the notes after them.", "structure": {"cell": {"a": 10.628, "b": 8.321, "c": 5.553, "beta": 91.19}, "sites": [["Ca", "4e", 0, 0.1016, 0.25], ["Ca", "8f", 0.1163, 0.3647, 0.5449], ["Ga", "8f", 0.203, 0.1192, 0.9054], ["N", "8f", 0.1178, 0.325, 0.0185], ["N", "8f", 0.158, 0.0812, 0.568]], "relaxed_in": "r²SCAN", "starting_structure": "a measured one from the Crystallography Open Database"}, "values": {"host_band_gap_eV": 3.18, "stable_charges": [0, -1], "transition_levels": [{"charges": "0/-1", "above_valence_band_eV": 0.03, "below_conduction_band_eV": 3.15, "kind": "shallow acceptor"}], "formation_energy_with_fermi_level_at_valence_band_top_eV": {"+1": 2.56, "0": 2.15, "-1": 2.17}, "formation_energy_with_fermi_level_in_mid_gap_eV": 0.58, "growth_for_these_energies": {"favours_the_defect": "most", "chemical_potentials_from_elements_at_0_K_eV": {"Li": -0.72, "Ca": -1.16}, "in_equilibrium_with": ["N₂ gas at 1000 K and 1 bar", "solid CaGaN from the Materials Project", "solid LiCaGaN₂ from the Materials Project"]}}, "ground_state": {"method": "r²SCAN", "program": "our DFT code", "energy_above_hull_meV_per_atom": 0, "magnetic_order": "none"}, "notes_on_the_results": {"notes": ["Aligned by the mean electrostatic potential, HSE06's valence-band top lies 0.49 eV below r²SCAN's, and its conduction-band bottom 0.14 eV above r²SCAN's, whose gap is 2.55 eV with the supercell's settings. Unless it is said below, a deep level stays put while those edges move, so its depth changes by that edge's shift.", "The level (0/−1) is shallow: no deeper state of its hole was found by a search that began in PBEsol, and a hydrogen-like model with a calculated band mass of 0.64 free-electron masses binds it by roughly 0.026 eV. No positive state was found to be stable in the gap (though the crossing (+1/−1) lies only 0.19 eV inside the valence band).", "At a charge of −1, it has 4 N at 2.23 to 2.41 Å and 4 Ga at 2.68 to 2.86 Å, where Ca had 6 N at 2.42 to 2.60 Å and 2 Ga at 2.92 Å (of which 2 N are now 3.01 Å away), and lies 0.5 Å off the site.", "At a charge of +1 it or the atoms near it can rearrange, but the best such structure that was found misses being stable by 0.42 eV where it comes nearest: it has 5 N at 2.01 to 2.77 Å and 2 Ga at 2.68 to 3.11 Å, where Ca had 6 N at 2.42 to 2.60 Å and 2 Ga at 2.92 Å (of which 1 N is now 3.19 Å away), and lies 0.5 Å off the site, and one N atom has moved 1.0 Å towards the defect's site.", "N₂ is taken as no richer than at 1000 K and 1 bar, and all else is at 0 K. With the Fermi level less than 1.01 eV below the conduction-band bottom its energy is below zero, so it would form until it had pushed the Fermi level back.", "Only the nearest neighbours are listed, so longer bonds may be left out. HSE06 often makes so wide a gap too narrow, by a few tenths of an eV or, in the widest, by over 2 eV, so levels may lie further from one edge or both than is given, and one just inside the true gap may be missed. The edges' error also passes into the formation energies of charged states, and of those with a shallow or localised carrier."]}, "run_times": {"this_property": ["Our DFT code, r²SCAN single point (18 atoms, 36 k-points): 9 s on 4 vCPUs (AMD EPYC).", "Our DFT code, HSE06 single point (18 atoms, 36 k-points): 60 s on 16 vCPUs (AMD EPYC).", "Our DFT code, r²SCAN single point with band energies (18 atoms, 90 k-points, bands at 4 k-points): 18 s on 4 vCPUs (AMD EPYC).", "Our DFT code, r²SCAN DFPT Γ-point phonons, permittivity and Born charges with their ground state (18 atoms, 72 k-points, further k-points of its own for the field's response): 47 s on 16 vCPUs (AMD EPYC).", "pydefect, finite-size charge corrections, 11 runs: 2 to 4 s each on 4 vCPUs, summing to 28 s.", "Its runs, timed or not, include those on the perfect crystal, and any on an element, but not those behind its hull of competing phases."]}}